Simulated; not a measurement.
{"formula": "Sr2CaMoO6", "space_group": "P2_1/c", "property": "point defect", "of": {"defect": "F on O's site", "site": ["O", "4e", 0.3644, 0.2322, 0.0475]}, "method": {"name": "HSE06 supercell at one k-point, with the atoms held where r²SCAN left them after a search in PBEsol, and corrected for its size", "program": "VASP 6.6.1, with our DFT code for the band gap and the permittivities, and pydefect 0.10.1 for the correction", "known_error": "Twenty donors' levels were 0.13 eV from measured ones on average, but the eight deeper than 0.1 eV were 0.3 off and the worst 1.2."}, "notes": ["Charges from +1 to −1 were calculated, in a supercell of 80 atoms whose images lie 11.5 Å apart. There, at one mean-value k-point, away from Γ, VASP relaxed twelve defect structures with PBEsol, and then, with r²SCAN, the best at each charge that the defect held. A relaxation stops, often at its first step in the second functional, once it is predicted to gain under 4 meV more in the first or 8 meV in the second, and that gain is counted. One that runs out of steps may have up to 50 meV left. The size correction (after Kumagai and Oba) uses a static permittivity of 21 to 25 by axis. Of three sites it is on the one that is lowest at a charge of +1, by 0.01 and 0.08 eV in PBEsol. Its other charges were started only there, and on another site its levels may differ.", "Only the nearest neighbours are listed, so longer bonds may be left out.", "In such a compound of Mo, HSE06's gap may be too wide as well as too narrow, and the levels' depths err with it.", "The remaining notes are on the crystal's structure and ground state.", "The gap in r²SCAN is typically 20 to 30% too narrow, by our tests."], "caution": "Some of these results are doubtful; see the notes after them.", "values": {"host_band_gap_eV": 3.78, "stable_charges": [1, 0], "further_charges_may_be_stable": true, "transition_levels": [{"charges": "+1/0", "above_valence_band_eV": null, "below_conduction_band_eV": null}]}, "structure": {"cell": {"a": 5.749, "b": 5.871, "c": 9.979, "beta": 124.98}, "sites": [["Sr", "4e", 0.2583, 0.044, 0.7486], ["Ca", "2a", 0, 0, 0], ["Mo", "2d", 0.5, 0, 0.5], ["O", "4e", 0.191, 0.0268, 0.2733], ["O", "4e", 0.2714, 0.687, 0.04], ["O", "4e", 0.3644, 0.2322, 0.0475]], "relaxed_in": "r²SCAN", "starting_structure": "a measured one from the Crystallography Open Database"}, "ground_state": {"method": "r²SCAN", "program": "our DFT code", "energy_above_hull_meV_per_atom": 0, "magnetic_order": "none"}, "notes_on_the_results": {"notes": ["VASP then ran HSE06 on two of the defect's structures and on the perfect cell, with the atoms held. Those are the states that were stable in r²SCAN or might become so, and the hybrid hasn't tested any other charge. The valence-band top is the perfect cell's highest level, moved by r²SCAN's step from its k-point to the true top, and the gap of 3.8 eV is HSE06's by our DFT code.", "As the Fermi level rises through the gap, the defect's charge goes from +1 to 0. (+1/0) isn't settled: at a charge of 0, the study in r²SCAN, with self-interaction taken out, traps its electron, and the hybrid binds it less than that study does, and by under 0.6 eV if at all, on a structure from that study. It isn't known whether the defect can turn negative.", "Counting from the valence-band top, the study from r²SCAN's energies, in the same gap, has (+1/0) at 3.04 eV. That study's energy at a charge of 0 isn't plain r²SCAN's, whose self-interaction tends to spread a carrier. The trapped electron's energy is taken from its orbital, as calculated in the same structure without that carrier.", "At a charge of +1, it has 1 Ca at 2.27 Å, 1 Mo at 2.31 Å, 2 Sr at 2.50 to 2.81 Å and 4 O at 2.73 to 2.76 Å, where O had 1 Mo at 1.93 Å, 1 Ca at 2.31 Å, 2 Sr at 2.53 to 2.74 Å and 4 O at 2.72 Å.", "With self-interaction taken out, the study in r²SCAN traps an electron 0.74 eV from the conduction-band bottom, at a charge of 0. Methods can differ by half an eV or more on such a carrier, even on one structure.", "At a charge of −1 the extra electrons spread widely from each of the search's usual starting structures that settled in PBEsol, whose conduction band lies too low. So four distorted starting structures were relaxed again at a k-point where that band lies 0.11 eV higher. None gave a settled structure with those electrons localised in the gap. A DX centre isn't ruled out.", "These further numbers aren't settled. A state at a charge of 0 isn't counted, since a carrier is bound less than in r²SCAN with its self-interaction taken out. If it is counted, then by HSE06's own states, at +1 and 0, (+1/0) lies 0.25 eV below the conduction-band bottom.", "No starting structure put a second electron into the first one's distortion, so a state with two may lie lower than any here, which would deepen its level or add one."]}, "run_times": {"this_property": ["Our DFT code, r²SCAN single point (20 atoms, 36 k-points): 19 s on 4 vCPUs (AMD EPYC).", "Our DFT code, HSE06 single point with band energies (20 atoms, 36 k-points, bands at 6 k-points): 3.0 min on 16 vCPUs (AMD EPYC).", "Our DFT code, r²SCAN single point with band energies (20 atoms, 64 k-points, bands at 4 k-points): 29 s on 4 vCPUs (AMD EPYC).", "Our DFT code, r²SCAN DFPT Γ-point phonons, permittivity and Born charges with their ground state (20 atoms, 60 k-points, further k-points of its own for the field's response): 63 s on 16 vCPUs (AMD EPYC).", "pydefect, finite-size charge corrections, 15 runs: 2 to 3 s each on 4 vCPUs, summing to 35 s.", "Its runs, timed or not, include those on the perfect crystal, and the semilocal search for the defect's structures."]}}